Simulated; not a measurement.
{"formula": "Ba3O2(AsO4)", "space_group": "Cmc2_1", "property": "a calculation that gave no result", "of": {"calculation": "a fit to the energies of spin orders", "settings": {"transition": "Curie"}}, "method": {"name": "a fit to the energies of spin orders, for the crystal as relaxed in r²SCAN", "program": "The DFT code for the ground state"}, "notes": ["The remaining notes are on the crystal's structure and ground state.", "Where the moments lie on non-metals, the gap in r²SCAN can be far narrower than a hybrid functional's.", "r²SCAN can choose the wrong magnetic order, or give one to a crystal that really has none."], "caution": "Some of these results are doubtful; see the notes after them.", "structure": {"cell": {"a": 10.492, "b": 13.189, "c": 5.725}, "sites": [["Ba", "4a", 0, 0.1066, 0], ["Ba", "8b", 0.1949, 0.3903, 0.0291], ["As", "4a", 0, 0.3055, 0.5676], ["O", "4a", 0, 0.2949, 0.2725], ["O", "4a", 0, 0.4283, 0.6595], ["O", "8b", 0.131, 0.248, 0.6826], ["O", "8b", 0.161, 0.0073, 0.2672]], "relaxed_in": "r²SCAN", "starting_structure": "a calculated one from the Alexandria database"}, "ground_state": {"method": "r²SCAN", "program": "dft", "energy_above_hull_meV_per_atom": 103, "magnetic_order": "ferromagnetic", "kind_of_order_is_decided_in_this_method": false}, "notes_on_the_results": {"notes": ["Those differ slightly, which adds to the error of any difference between the runs, and can by itself fail a check.", "The calculation in r²SCAN gave no ordering temperature. The couplings were to be fitted to the energies of collinear orders. 15 runs were made, in cells of up to 40 atoms, of which 3 are left out, for moments that changed their sizes or directions. The k-meshes have 27 to 54 points. The order's distortion, which is averaged out of the structure, is left out of these runs too. It lowers the calculated order, so the model can understate that order's stability and its ordering temperature. That leaves too few to fix the couplings, so there are no values. Spins that turn over or change size with their order don't follow a Heisenberg model.", "The remaining notes are on the crystal's structure and ground state.", "The magnetic order is undecided, since the lowest states are too close to rank with confidence.", "A distortion to a lower symmetry strains the crystal by up to 0.4% and shifts atoms by up to 0.10 Å, which is averaged out in the structure that is given."]}, "run_times": {"this_calculation": ["r²SCAN single point, 16 runs (spin-polarised): from 21 s (20 atoms, 54 k-points) to 77 s (40 atoms, 30 k-points) on 16 vCPUs (AMD EPYC), summing to 9.3 min.", "r²SCAN single point (20 atoms, 54 k-points, spin-polarised): 54 s on 4 vCPUs (AMD EPYC).", "r²SCAN single point (40 atoms, 45 k-points, spin-polarised): 2.9 min on 16 vCPUs (AMD EPYC).", "Together these used 3.3 vCPU-hours."]}}